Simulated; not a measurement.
{"formula": "RbCuZrS3", "space_group": "Cmcm", "property": "spin–orbit splittings at the band edges", "method": {"name": "r²SCAN with spin–orbit coupling", "program": "dft", "known_error": "In our tests on 11 semiconductors with no atom heavier than tellurium, r²SCAN's split-off energies were typically 5% under the measured ones (in Carrier and Wei, arXiv:cond-mat/0403409), while its gaps are usually too narrow, and its spin splittings have had only one test against measurement (Sakano et al., arXiv:1205.3005)."}, "notes": ["The bands, and so the gap, were made self-consistent with spin–orbit coupling, with no atom moved.", "The crystal has an inversion, which with time reversal keeps every level twofold, so no band's spins are split.", "The remaining notes are on the crystal's structure and ground state.", "r²SCAN puts Cu's and Ag's filled d levels too high, so such a compound's gap is typically 0.6 to 1.1 eV too narrow, and can close."], "structure": {"cell": {"a": 3.767, "b": 14.742, "c": 9.83}, "sites": [["Rb", "4c", 0, 0.2571, 0.25], ["Cu", "4c", 0, 0.5345, 0.25], ["Zr", "4a", 0, 0, 0], ["S", "4c", 0, 0.9416, 0.25], ["S", "8f", 0, 0.3841, 0.553]], "relaxed_in": "r²SCAN", "starting_structure": "a calculated one from the Alexandria database"}, "values": {"r²SCAN_gap_without_the_coupling_eV": 0.85, "r²SCAN_gap_with_the_coupling_eV": 0.84, "valence_top_at": "Γ", "conduction_bottom_at": "Γ", "valence_spin_splitting_meV": 0, "valence_spin_splitting_coefficient_α_eV_Å": 0, "conduction_spin_splitting_meV": 0, "conduction_spin_splitting_coefficient_α_eV_Å": 0}, "measured": ["Measured: band gap 1.44 eV (diffuse reflectance)."], "ground_state": {"method": "r²SCAN", "program": "dft", "energy_above_hull_meV_per_atom": 0, "magnetic_order": "none"}, "notes_on_the_results": {"notes": ["Without the coupling, neither edge is a threefold level that lies clear of the other bands, so no split-off energy is given."]}, "run_times": {"this_property": ["r²SCAN+SOC single point with band energies (12 atoms, 81 k-points, with a search for the band edges over many further k-points): 10 s on 16 vCPUs (AMD EPYC)."]}}